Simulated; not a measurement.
{"formula": "MnIrPt6", "space_group": "C2/m", "property": "Bader charges", "method": {"name": "r²SCAN, with Bader's analysis of the density", "program": "our DFT code", "known_error": "In our tests on over 100 crystals, our DFT code's and VASP's mean charges of an element differed by 0.01 e in the median, and by about 0.3 e at most, in perchlorates, where our DFT code's match a calculation with all the electrons."}, "notes": ["Sites are numbered by element in the order of the structure's list, and are given only where an element's atoms differ by 0.05 e or more.", "A Bader charge is not an oxidation state: in a salt it's usually smaller, and in an alloy it also counts how the atoms share the space.", "Our own script averages the atoms' charges, and gives any maximum of the density on a bond between two like atoms of a non-metal or metalloid to those atoms.", "Electrons between the atoms, as in an electride, count as an atom's unless the density has a maximum there.", "The values leave out spin–orbit coupling.", "The remaining notes are on the crystal's structure and ground state.", "r²SCAN can give a metal moments that are too large, or that the real one lacks, and can choose the wrong order."], "structure": {"cell": {"a": 8.771, "b": 3.914, "c": 7.814, "beta": 116.55}, "sites": [["Mn", "2a", 0, 0, 0], ["Ir", "2c", 0, 0, 0.5], ["Pt", "4i", 0.2488, 0, 0.3739], ["Pt", "4i", 0.2484, 0, 0.8747], ["Pt", "4i", 0.4996, 0, 0.2473]], "relaxed_in": "r²SCAN", "starting_structure": "a calculated one from the Alexandria database"}, "values": {"mean_charges_e": {"Mn": 1.11, "Ir": 0.16, "Pt": -0.21}, "charges_of_unlike_sites_e": {"Pt1": -0.14, "Pt2": -0.28, "Pt3": -0.22}, "mean_basin_volumes_Å3": {"Mn": 9.6, "Ir": 15.0, "Pt": 15.9}}, "ground_state": {"method": "r²SCAN", "program": "our DFT code", "energy_above_hull_meV_per_atom": 80, "magnetic_order": "antiferromagnetic"}, "run_times": {"this_property": ["Our DFT code, r²SCAN single point with Bader charges (16 atoms, 420 k-points, spin-polarised): 59 s on 16 vCPUs (AMD EPYC)."]}}